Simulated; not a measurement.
{"formula": "BAsO4", "space_group": "I-4", "property": "point defect", "of": {"defect": "As on B's site"}, "method": {"name": "r²SCAN supercell at one k-point, searched from several starting structures in PBEsol, corrected for its size, and set against HSE06's band edges", "program": "VASP 6.6.1, with our DFT code for the band edges and the permittivity, and pydefect 0.10.1 for the correction"}, "notes": ["Charges from +2 to 0 were calculated, in a supercell of 78 atoms whose images lie 10.0 Å apart. There, at one mean-value k-point, away from Γ, VASP relaxed ten defect structures with PBEsol, and then, with r²SCAN, the best at each charge that the defect held. A relaxation stops, often at its first step in the second functional, once it is predicted to gain under 4 meV more in the first or 8 meV in the second, and that gain is counted. One that runs out of steps may have up to 50 meV left. The size correction (after Kumagai and Oba) uses a static permittivity of 5.1 to 6.0 by axis.", "The remaining notes are on the crystal's structure and ground state.", "The gap in r²SCAN is typically 20 to 30% too narrow, by our tests."], "caution": "Some of these results are doubtful; see the notes after them.", "values": {"host_band_gap_eV": 6.86, "stable_charges": [2, 1, 0], "further_charges_may_be_stable": true, "transition_levels": [{"charges": "+2/+1", "above_valence_band_eV": 2.97, "below_conduction_band_eV": 3.89}, {"charges": "+1/0", "above_valence_band_eV": 3.06, "below_conduction_band_eV": 3.8}], "formation_energy_with_fermi_level_at_valence_band_top_eV": {"+2": -3.93, "+1": -0.96, "0": 2.1}, "formation_energy_with_fermi_level_in_mid_gap_eV": 2.1, "growth_for_these_energies": {"favours_the_defect": "most", "chemical_potentials_from_elements_at_0_K_eV": {"As": -1.51, "B": -5.03}, "in_equilibrium_with": ["solid AsO₂ from the Materials Project"]}, "opposite_growth": {"chemical_potentials_from_elements_at_0_K_eV": {"As": -1.84, "B": -4.71}, "in_equilibrium_with": ["O₂ gas at 1000 K and 1 bar", "solid B₂O₃ from the Materials Project"], "adds_to_formation_energy_eV": 0.65}, "unpaired_electrons": {"+2": 0, "+1": 1, "0": 0}, "capture_of_a_carrier": {"charge_before": 1, "captures": "electron", "zero_phonon_line_eV": 3.8, "relaxation_energy_eV": 1.52, "mean_phonon_energy_meV": 78, "huang_rhys_factor": null, "classical_barrier_to_nonradiative_capture_eV": 0.85, "emission_peak_if_radiative_eV": 2.28, "emission_width_at_300_K_eV": 0.85}}, "structure": {"cell": {"a": 4.486, "c": 6.813}, "sites": [["B", "2a", 0, 0, 0], ["As", "2c", 0, 0.5, 0.25], ["O", "8g", 0.1579, 0.2246, 0.1175]], "relaxed_in": "r²SCAN", "starting_structure": "a measured one from the Crystallography Open Database"}, "ground_state": {"method": "r²SCAN", "program": "our DFT code", "energy_above_hull_meV_per_atom": 0, "magnetic_order": "none"}, "notes_on_the_results": {"notes": ["Aligned by the mean electrostatic potential, HSE06's valence-band top lies 0.86 eV below r²SCAN's, and its conduction-band bottom 0.50 eV above r²SCAN's, whose gap is 5.50 eV with the supercell's settings. Unless it is said below, a deep level stays put while those edges move, so its depth changes by that edge's shift.", "At a charge of +2, it has 4 O at 1.69 Å, where B had 4 O at 1.47 Å. At a charge of +1, with one unpaired electron and 84% of the atoms' spin on one As and two O, it has 4 O at 1.76 to 1.85 Å, where B had 4 O at 1.47 Å, and lies 0.3 Å off the site. At a charge of 0, it has 4 O at 1.83 to 1.99 Å, where B had 4 O at 1.47 Å, and lies 0.5 Å off the site, and 2 O atoms have moved 0.8 Å away from the defect's site.", "At a charge of +1 the defect can capture an electron from the conduction-band bottom, which frees 3.80 eV. The atoms then move, by 10.8 amu^½ Å in mass-weighted distance, and give 1.52 eV to phonons, so the emission peaks at 2.28 eV. Of that relaxation, 0.33 eV is the correction for the cell's size, mostly for the ions' polarisation beyond it. The motion and its forces are only those within the cell. By the forces that set off that motion, the phonons' mean energy is 78 meV, and so the Huang–Rhys factor is 19. That makes the band 0.81 eV wide at half its height in the cold, and 0.85 eV at 300 K. The two states' parabolas cross 0.85 eV up, which is the classical barrier to capture without light. Any error in HSE06's gap passes into these energies. Stiff modes rule the phonons' mean energy, and far softer ones the atoms' motion, so that Huang–Rhys factor can't be trusted. The electron is taken from its band's edge, though by this method it first traps itself in this crystal, by 1.21 eV, which would lower the zero-phonon line by as much. In our tests in GaN, this method's emission peaks were 0.15 to 0.9 eV too low.", "No run was made at a negative charge, since the search stops where PBEsol shows no level of the defect's own for more electrons, so such a state isn't ruled out.", "O₂ is taken as no richer than at 1000 K and 1 bar, and all else is at 0 K. With the Fermi level less than 1.96 eV above the valence-band top its energy is below zero, so it would form until it had pushed the Fermi level back. The supercell's shape and volume were held, and the strain around this As reaches its images, so the formation energies may be too high or too low.", "The size correction reaches 1.7 eV, so the energy at a charge of +2 is less sure. The charge +1 is stable by only 0.05 eV, which is within this method's error, so it may not be stable at all. Only the nearest neighbours are listed, so longer bonds may be left out. HSE06 often makes so wide a gap too narrow, by a few tenths of an eV or, in the widest, by over 2 eV, so levels may lie further from one edge or both than is given, and one just inside the true gap may be missed. The edges' error also passes into the formation energies of charged states, and of those with a shallow or localised carrier.", "The remaining notes are on the crystal's structure and ground state.", "An estimate puts this formula's other structure higher. It rests on a stored DFT result in our DFT code's r²SCAN+rVV10, shifted by a fit to the scale of our DFT code's r²SCAN. Only the shift depends on a structure that a learned potential relaxed."], "on_the_method": {"known_error": "This sort of defect wasn't checked systematically, but donors' levels deeper than 0.1 eV were 0.4 eV from measured ones on average, and anion vacancies' 0.6 eV; formation energies were 0.5 eV off for Schottky and Frenkel pairs, nearly all in halides, and a like calculation of neutral oxygen vacancies was 0.8 eV off."}}, "run_times": {"this_property": ["Our DFT code, r²SCAN single point (6 atoms, 5×5×5 k-mesh): 4 s on 4 vCPUs (Intel Xeon 6975P-C).", "Our DFT code, HSE06 single point with band energies (6 atoms, 75 k-points, bands at 2 k-points): 12 s on 16 vCPUs (Intel Xeon).", "Our DFT code, r²SCAN single point with band energies (6 atoms, 7×7×7 k-mesh, bands at 4 k-points): 6 s on 4 vCPUs (Intel Xeon).", "Our DFT code, r²SCAN DFPT Γ-point phonons, permittivity and Born charges with their ground state (6 atoms, 5×5×5 k-mesh, further k-points of its own for the field's response): 17 s on 4 vCPUs (AMD EPYC).", "pydefect, finite-size charge corrections, 9 runs: 2 to 3 s each on 4 vCPUs, summing to 23 s.", "Its runs, timed or not, include those on the perfect crystal, and any on an element, but not those behind its hull of competing phases."]}}